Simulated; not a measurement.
{"material": "HfO2 with Al on 12.5% of the cation sites, Ge on 6.25% of the cation sites and compensating vacancies on 3.12% of the O sites, stress-free", "series": ["Fluorite oxides with 4 Al on cation sites, 2 Ge on cation sites and 2 anion vacancies, in a cell of 32 formula units, stress-free: the host changes", "HfO2 with 4 Al on cation sites, 2 X on cation sites and 2 anion vacancies, in a cell of 32 formula units, stress-free: the element X changes", "HfO2 with 2n Al on cation sites, n Ge on cation sites and n anion vacancies, in a cell of 32 formula units, stress-free: the number n changes", "HfO2 with 4 X on cation sites, 2 Ge on cation sites and 2 anion vacancies, in a cell of 32 formula units, stress-free: the element X changes"], "method": "Plane-wave PAW DFT in our DFT code, with static nuclei, in a neutral periodic cell of 32 formula units, Hf26Al4Ge2O62. Structures were searched with the learned potential PET-MAD, which also proposed the steps, and relaxed on r²SCAN+rVV10's forces at the k-point (¼, ¼, ¼). Values in r²SCAN, PBEsol and LDA are each relaxed again in that functional, on its own lattice, and HSE06's are single points on the r²SCAN+rVV10 structures. Energies, gaps and charges are taken on four k-points that include Γ, after a search for lower electronic states, which also tries spin in the main method, and in the others if the gap is narrow. A gap is between the last filled and the first empty level there, a defect's included. The smooth cutoff is centred at 570 eV, or 510 eV in HSE06. The cell's edges are free and its angles held, but for the monoclinic phase's own. The polar phase's long axis is a, its polar and spacer layers alternate along b, and its polar axis is c. Space groups are those of the pure oxides. Each phase was tested for a plateau by relaxing its atoms further, towards 0.001 eV/Å, and then its cell if they moved, and any fall of over 0.5 meV per formula unit was kept. The cations are in one fixed quasi-random arrangement. Coordinations are Hoppe's effective ones, with their weighted bond lengths. PET-MAD tried each compensating vacancy or guest anion on each site in turn, separately in each stress-free phase. With several such vacancies that reaches only a few of their arrangements, so a phase's lowest one may lie several to tens of meV per formula unit under the one that is given. The search for the tetragonal phase leans against forms in which Hf and Zr lose their eighth bond, and of two searches for a sevenfold phase, one that keeps it whole is preferred to one that half collapses. Two cells' levels are lined up by the mean electrostatic potential at their O atoms. There is no vibrational, surface or interface energy.", "known_errors": ["The checks against measurements give mean differences, for r²SCAN+rVV10 unless another method is named. Our marks were set beforehand. A value's is in brackets, and changes between compositions or stresses have to be within 50% of their size, with 80% going the right way.", "The polar phase's lattice constants, against measured ones of HfO2 with Ce, Y or Zr and of ZrO2: 0.6% off on 16 values (mark 1%). This met our marks.", "The HSE06 gap, against a film of Hf0.5Zr0.5O2: 6% too high on 1 value (mark 10%). This met our marks.", "The tetragonal phase's energy over the monoclinic's at 0 K, against the heats of that change in hot HfO2 and ZrO2: 28% too high on 2 values (mark 30%); the change is 98% off. This missed our marks.", "Whether the dopants with which one lab found a high remanent polarisation (Y, La, Sr, Ba, Nd, Sm and Er) favour polar over monoclinic HfO2, at 6.25%, more than those with a low one (Al, Ga, In, Mg, Co and Ni): 42 of 42 pairs go the right way. This met our marks. The order within either group wasn't tested.", "Which way HfO2's phases move with more Y, Sr, Ba, Mg or Ce, against experiment: 5 of 6 go the right way. This met our marks. The wrong one is Mg's.", "Other dopants weren't checked, nor the effects of vacancies or strain.", "VASP's r²SCAN+rVV10 differs by 6% on 23 energies (of 36 meV per formula unit on average).", "In undoped crystals, on 33 energies (of 47 meV per formula unit on average), the differences from the RPA are 6% for r²SCAN+rVV10, 33% for r²SCAN, 13% for PBEsol, 35% for LDA and 50% for HSE06.", "A doped cell's stress-free phases are searched twice, the second time harder. So a lower form may remain.", "Another quasi-random arrangement of the dopants changed 84 energies between phases by 24% on average, and 28 meV per formula unit at most."], "doubts": ["Some of these results are doubtful; see the notes after them."], "energy_over_the_polar_phase_meV_per_formula_unit": {"monoclinic (P2₁/c)": {"r²SCAN+rVV10": -66.3, "r²SCAN": -80.4, "PBEsol": -76.1, "LDA": -67.3, "HSE06": -90.6, "methods_agree_on_the_sign": "yes"}, "antipolar orthorhombic (Pbca)": {"r²SCAN+rVV10": 2.4, "r²SCAN": 6.4, "PBEsol": 3.1, "LDA": -0.2, "HSE06": 7.3, "methods_agree_on_the_sign": "too close to tell"}, "tetragonal (P4₂/nmc)": {"r²SCAN+rVV10": -77.3, "r²SCAN": -75.8, "PBEsol": -70.8, "LDA": -78.5, "HSE06": -80.3, "methods_agree_on_the_sign": "yes"}, "non-polar orthorhombic (Pbcn)": {"r²SCAN+rVV10": 5.4, "r²SCAN": -26.2, "PBEsol": 6.1, "HSE06": -42.9, "methods_agree_on_the_sign": "no among these, but there is no value in LDA"}}, "lowest_of_these": {"r²SCAN+rVV10": "tetragonal", "r²SCAN": "monoclinic", "PBEsol": "monoclinic", "LDA": "tetragonal", "HSE06": "monoclinic"}, "r²SCAN+rVV10_over_the_polar_phase_in_two_other_quasi_random_arrangements_searched_once_meV_per_formula_unit": [{"monoclinic": -51.3, "antipolar": 24.3, "tetragonal": -45.0, "Pbcn": 20.6}, {"monoclinic": -0.2, "antipolar": 46.9, "tetragonal": -21.2, "Pbcn": 45.4}], "changes": {"from": "HfO2, stress-free", "the monoclinic (P2₁/c) phase's energy over the polar phase's, in meV per formula unit": {"r²SCAN+rVV10": -22.1, "r²SCAN": -18.7, "PBEsol": -15.3, "LDA": -17.7, "HSE06": -21.3, "methods_agree_on_the_sign": "yes"}, "the antipolar orthorhombic (Pbca) phase's energy over the polar phase's, in meV per formula unit": {"r²SCAN+rVV10": 22.2, "r²SCAN": 22.4, "PBEsol": 19.8, "LDA": 18.4, "HSE06": 20.7, "methods_agree_on_the_sign": "yes"}, "the tetragonal (P4₂/nmc) phase's energy over the polar phase's, in meV per formula unit": {"r²SCAN+rVV10": -158.6, "r²SCAN": -158.5, "PBEsol": -146.1, "LDA": -146.8, "HSE06": -157.5, "methods_agree_on_the_sign": "yes"}, "the non-polar orthorhombic (Pbcn) phase's energy over the polar phase's, in meV per formula unit": {"r²SCAN+rVV10": -60.5, "r²SCAN": -46.6, "PBEsol": -56.5, "HSE06": -38.8, "methods_agree_on_the_sign": "yes among these, but there is no value in LDA"}, "the polar phase's gap, in eV": {"r²SCAN+rVV10": -0.78, "r²SCAN": -0.7, "PBEsol": -0.78, "LDA": -0.8, "HSE06": -0.76, "methods_agree_on_the_sign": "yes"}, "the polar phase's last filled and first empty levels, in eV": {"HSE06": [0.1, -0.66]}}, "phases": {"polar orthorhombic (Pca2₁)": {"search": "PET-MAD relaxed 355 starts, of which 101 kept this phase, and r²SCAN+rVV10 refined 17.", "r²SCAN+rVV10": {"a_b_c_A": [5.213, 4.981, 4.991], "volume_per_cation_site_A3": 32.39, "by_element": {"Al": {"coordination": 5.3, "bond_A": 1.918, "bader_charge_e": 2.6}, "Hf": {"coordination": 6.3, "bond_A": 2.11, "bader_charge_e": 2.72}, "Ge": {"coordination": 4.4, "bond_A": 1.816, "bader_charge_e": 2.49}, "O": {"coordination": 3.0, "bond_A": 2.056, "bader_charge_e": -1.39}}, "mean_anion_shifts_from_fluorite_A": {"tetragonal_along_a": 0.368, "polar_along_c": 0.146, "antipolar_along_c": 0.235}, "rms_shift_from_the_pure_phase_A": 0.35}, "r²SCAN": {"a_b_c_A": [5.237, 4.991, 5.005]}, "PBEsol": {"a_b_c_A": [5.213, 4.982, 4.991]}, "LDA": {"a_b_c_A": [5.151, 4.943, 4.949]}, "gap_eV": {"r²SCAN+rVV10": 4.2, "r²SCAN": 4.28, "PBEsol": 3.6, "LDA": 3.57, "HSE06": 5.38}, "lowest_sites_found": [{"what": "anion vacancy", "bonded_sites": ["Al", "Ge", "Hf", "Hf"], "nearest_dopant_A": 2.1, "nearest_vacancy_A": 6.3}, {"what": "anion vacancy", "bonded_sites": ["Hf", "Hf", "Hf"], "nearest_dopant_A": 3.2, "nearest_vacancy_A": 6.3}]}, "monoclinic (P2₁/c)": {"search": "PET-MAD relaxed 171 starts, of which 169 kept this phase, and r²SCAN+rVV10 refined 15.", "r²SCAN+rVV10": {"a_b_c_A": [5.259, 5.064, 5.081], "angles_deg": [90.0, 90.0, 98.9], "volume_per_cation_site_A3": 33.42, "by_element": {"Al": {"coordination": 4.9, "bond_A": 1.883, "bader_charge_e": 2.59}, "Hf": {"coordination": 6.4, "bond_A": 2.109, "bader_charge_e": 2.72}, "Ge": {"coordination": 5.1, "bond_A": 1.87, "bader_charge_e": 2.51}, "O": {"coordination": 3.1, "bond_A": 2.053, "bader_charge_e": -1.39}}}, "r²SCAN": {"a_b_c_A": [5.279, 5.08, 5.091], "angles_deg": [90.0, 90.0, 99.1]}, "PBEsol": {"a_b_c_A": [5.255, 5.066, 5.093], "angles_deg": [90.0, 90.0, 99.2]}, "LDA": {"a_b_c_A": [5.201, 5.018, 5.056], "angles_deg": [90.0, 90.0, 99.2]}, "gap_eV": {"r²SCAN+rVV10": 3.97, "r²SCAN": 4.05, "PBEsol": 3.3, "LDA": 3.27, "HSE06": 5.1}, "last_filled_and_first_empty_levels'_shifts_from_the_polar_phase_eV": {"HSE06": [0.14, -0.14]}, "lowest_sites_found": [{"what": "anion vacancy", "bonded_sites": ["Al", "Ge", "Hf"], "nearest_dopant_A": 2.0, "nearest_vacancy_A": 2.8}, {"what": "anion vacancy", "bonded_sites": ["Al", "Ge", "Hf"], "nearest_dopant_A": 2.0, "nearest_vacancy_A": 2.8}]}, "antipolar orthorhombic (Pbca)": {"search": "PET-MAD relaxed 323 starts, of which 190 kept this phase, and r²SCAN+rVV10 refined 11.", "r²SCAN+rVV10": {"a_b_c_A": [5.131, 4.986, 5.024], "volume_per_cation_site_A3": 32.13, "by_element": {"Al": {"coordination": 5.2, "bond_A": 1.922, "bader_charge_e": 2.59}, "Hf": {"coordination": 6.5, "bond_A": 2.118, "bader_charge_e": 2.72}, "Ge": {"coordination": 5.0, "bond_A": 1.829, "bader_charge_e": 2.52}, "O": {"coordination": 3.1, "bond_A": 2.063, "bader_charge_e": -1.39}}}, "r²SCAN": {"a_b_c_A": [5.145, 5.0, 5.037]}, "PBEsol": {"a_b_c_A": [5.132, 4.988, 5.025]}, "LDA": {"a_b_c_A": [5.086, 4.945, 4.982]}, "gap_eV": {"r²SCAN+rVV10": 4.54, "r²SCAN": 4.56, "PBEsol": 3.88, "LDA": 3.95, "HSE06": 5.69}, "last_filled_and_first_empty_levels'_shifts_from_the_polar_phase_eV": {"HSE06": [0.04, 0.35]}, "lowest_sites_found": [{"what": "anion vacancy", "bonded_sites": ["Ge", "Hf", "Hf", "Hf"], "nearest_dopant_A": 2.2, "nearest_vacancy_A": 2.8}, {"what": "anion vacancy", "bonded_sites": ["Hf", "Hf", "Hf"], "nearest_dopant_A": 3.5, "nearest_vacancy_A": 2.8}]}, "tetragonal (P4₂/nmc)": {"search": "PET-MAD relaxed 187 starts, of which 168 kept this phase, and r²SCAN+rVV10 refined 18.", "r²SCAN+rVV10": {"a_b_c_A": [5.144, 4.999, 5.019], "volume_per_cation_site_A3": 32.27, "by_element": {"Al": {"coordination": 4.4, "bond_A": 1.827, "bader_charge_e": 2.59}, "Hf": {"coordination": 6.5, "bond_A": 2.125, "bader_charge_e": 2.73}, "Ge": {"coordination": 4.5, "bond_A": 1.821, "bader_charge_e": 2.53}, "O": {"coordination": 3.0, "bond_A": 2.052, "bader_charge_e": -1.39}}, "rms_shift_from_the_pure_phase_A": 0.38, "share_of_Hf_and_Zr_with_eight_bonds_of_those_that_vacancies_allow": 0.41}, "r²SCAN": {"a_b_c_A": [5.165, 5.013, 5.03]}, "PBEsol": {"a_b_c_A": [5.141, 5.002, 5.023]}, "LDA": {"a_b_c_A": [5.085, 4.959, 4.981]}, "gap_eV": {"r²SCAN+rVV10": 4.56, "r²SCAN": 4.61, "PBEsol": 3.95, "LDA": 3.94, "HSE06": 5.74}, "last_filled_and_first_empty_levels'_shifts_from_the_polar_phase_eV": {"HSE06": [0.05, 0.41]}, "lowest_sites_found": [{"what": "anion vacancy", "bonded_sites": ["Al", "Al", "Hf", "Hf"], "nearest_dopant_A": 2.0, "nearest_vacancy_A": 3.2}, {"what": "anion vacancy", "bonded_sites": ["Al", "Hf", "Hf", "Hf"], "nearest_dopant_A": 2.0, "nearest_vacancy_A": 3.2}]}, "non-polar orthorhombic (Pbcn)": {"search": "PET-MAD relaxed 251 starts, of which 179 kept this phase, and r²SCAN+rVV10 refined 8.", "r²SCAN+rVV10": {"a_b_c_A": [5.593, 4.852, 5.123], "volume_per_cation_site_A3": 34.76, "by_element": {"Al": {"coordination": 5.0, "bond_A": 1.889, "bader_charge_e": 2.59}, "Hf": {"coordination": 5.7, "bond_A": 2.073, "bader_charge_e": 2.73}, "Ge": {"coordination": 4.8, "bond_A": 1.844, "bader_charge_e": 2.5}, "O": {"coordination": 2.8, "bond_A": 2.025, "bader_charge_e": -1.39}}}, "r²SCAN": {"a_b_c_A": [5.645, 4.844, 5.146]}, "PBEsol": {"a_b_c_A": [5.602, 4.856, 5.125]}, "gap_eV": {"r²SCAN+rVV10": 3.84, "r²SCAN": 3.87, "PBEsol": 3.35, "HSE06": 5.05}, "last_filled_and_first_empty_levels'_shifts_from_the_polar_phase_eV": {"HSE06": [-0.17, -0.5]}, "lowest_sites_found": [{"what": "anion vacancy", "bonded_sites": ["Ge", "Ge", "Hf"], "nearest_dopant_A": 2.0, "nearest_vacancy_A": 5.2}, {"what": "anion vacancy", "bonded_sites": ["Al", "Al", "Hf"], "nearest_dopant_A": 2.0, "nearest_vacancy_A": 5.2}]}}, "r²SCAN+rVV10_structure_of_the_polar_phase": {"cell_A": [[10.425, 0.0, 0.0], [0.0, 9.962, 0.0], [0.0, 0.0, 9.981]], "fractional_positions": {"Al": "0.0211 0.9879 0.9962; 0.5258 0.4918 0.5104; 0.4921 0.7565 0.7644; 0.7159 0.4875 0.2709", "Hf": "0.0121 0.9999 0.4972; 0.9874 0.2337 0.2425; 0.9773 0.2354 0.7515; 0.0271 0.5168 0.9845; 0.0033 0.4989 0.4957; 0.0007 0.7564 0.2556; 0.9755 0.7434 0.7413; 0.2347 0.0101 0.2465; 0.2288 0.0048 0.7624; 0.2719 0.2761 0.0241; 0.2627 0.2358 0.5024; 0.2389 0.5103 0.7288; 0.2829 0.7425 0.9855; 0.2637 0.7423 0.5082; 0.4868 0.0188 0.0145; 0.5043 0.9939 0.4982; 0.4789 0.2378 0.7560; 0.5280 0.5146 0.0018; 0.5220 0.7567 0.2411; 0.7406 0.0115 0.2252; 0.7313 0.0087 0.7326; 0.7728 0.2608 0.0103; 0.7642 0.2400 0.4899; 0.7288 0.5084 0.7392; 0.7797 0.7344 0.0148; 0.7489 0.7267 0.4870", "Ge": "0.1952 0.4921 0.2486; 0.4965 0.2655 0.2727", "O": "0.1514 0.1552 0.1301; 0.1096 0.1319 0.3754; 0.1327 0.1377 0.6270; 0.0754 0.1092 0.8722; 0.0702 0.4041 0.1609; 0.1772 0.3916 0.4044; 0.0692 0.4028 0.6671; 0.1895 0.4115 0.9086; 0.1741 0.6316 0.1231; 0.1194 0.6181 0.3627; 0.1220 0.6405 0.6141; 0.1240 0.6505 0.8632; 0.0765 0.9105 0.1544; 0.1598 0.8790 0.3921; 0.0778 0.8969 0.6620; 0.1720 0.8957 0.9249; 0.4050 0.1595 0.1581; 0.3504 0.0837 0.3974; 0.3846 0.0936 0.6405; 0.3365 0.1209 0.9014; 0.3256 0.4062 0.1753; 0.4329 0.3380 0.4224; 0.3160 0.3319 0.6769; 0.4423 0.3451 0.9310; 0.4239 0.6478 0.1105; 0.3658 0.5732 0.5549; 0.3828 0.6135 0.8445; 0.3575 0.8930 0.1403; 0.4153 0.8238 0.4011; 0.3246 0.8291 0.6718; 0.4315 0.8599 0.8982; 0.6471 0.1270 0.0910; 0.6028 0.1391 0.3487; 0.6329 0.1287 0.6024; 0.5798 0.0833 0.8492; 0.5782 0.3881 0.1776; 0.6732 0.4006 0.4280; 0.5634 0.3967 0.6703; 0.6820 0.4102 0.9150; 0.6732 0.6081 0.1327; 0.5867 0.6151 0.3684; 0.6220 0.6265 0.6141; 0.6226 0.6689 0.8755; 0.6147 0.8762 0.1006; 0.6552 0.8846 0.3790; 0.5713 0.8822 0.6577; 0.9016 0.1040 0.1042; 0.8599 0.0967 0.3634; 0.8821 0.0983 0.6176; 0.8190 0.1411 0.8532; 0.8216 0.3484 0.1906; 0.9352 0.3271 0.4250; 0.8174 0.3445 0.6622; 0.9390 0.3477 0.9253; 0.9281 0.6367 0.1081; 0.8465 0.5925 0.3603; 0.8760 0.6049 0.6155; 0.8701 0.6067 0.8684; 0.8352 0.8446 0.1815; 0.9211 0.8309 0.4305; 0.8123 0.8370 0.6632; 0.9049 0.8715 0.9112"}}, "notes_on_the_results": {"doubts": ["The cell that is listed as the polar phase is strongly distorted, and lies 34% of the way to the tetragonal phase. The other energies count from it.", "The cell that is listed as tetragonal is so only on average. It has distorted with the cell's own period, and only 41% of the Hf and Zr that could have eight bonds keep them. An undistorted tetragonal phase would lie higher.", "In LDA, the Pbcn phase relaxed to a structure nearer to the polar phase. It ended 0.28 Å rms from the pure polar phase, with 5 atoms over 0.7 Å from its sites, and 29% of the way to the Pbcn phase."]}, "run_times": ["one phase's search with PET-MAD, and its r²SCAN+rVV10 relaxations in our DFT code, 20 runs (94 atoms): 799 to 6,137 s each on 8 vCPUs (AMD EPYC, Intel Xeon).", "tighter r²SCAN+rVV10 relaxations of the phases in our DFT code, 15 runs (94 atoms): 54 to 234 s each on 8 vCPUs (AMD EPYC, Intel Xeon).", "r²SCAN+rVV10 single points in our DFT code, with a search for lower electronic states and Bader charges (94 atoms): 1,551 s on 8 vCPUs (AMD EPYC).", "the phases, bands and saddle relaxed again in r²SCAN, in our DFT code, with steps from PET-MAD (94 atoms): 1,999 s on 8 vCPUs (Intel Xeon).", "tighter r²SCAN relaxations of the phases in our DFT code (94 atoms): 426 s on 8 vCPUs (AMD EPYC).", "r²SCAN single points in our DFT code, with a search for lower electronic states (94 atoms): 592 s on 8 vCPUs (AMD EPYC).", "the phases, bands and saddle relaxed again in PBEsol, in our DFT code, with steps from PET-MAD (94 atoms): 2,349 s on 8 vCPUs (Intel Xeon).", "tighter PBEsol relaxations of the phases in our DFT code (94 atoms): 251 s on 8 vCPUs (AMD EPYC).", "PBEsol single points in our DFT code, with a search for lower electronic states (94 atoms): 145 s on 8 vCPUs (AMD EPYC).", "the phases, bands and saddle relaxed again in LDA, in our DFT code, with steps from PET-MAD (94 atoms): 1,151 s on 8 vCPUs (AMD EPYC).", "tighter LDA relaxations of the phases in our DFT code (94 atoms): 271 s on 8 vCPUs (Intel Xeon).", "LDA single points in our DFT code, with a search for lower electronic states (94 atoms): 401 s on 8 vCPUs (Intel Xeon).", "HSE06 single points in our DFT code, with a search for lower electronic states (94 atoms): 4,232 s on 16 vCPUs (AMD EPYC 9755).", "r²SCAN+rVV10 single points in our DFT code, with a search for lower electronic states, 2 runs (94 atoms): 262 to 429 s each on 8 vCPUs (AMD EPYC, Intel Xeon).", "HSE06 single points in our DFT code, with a search for lower electronic states (94 atoms): 13 s on one H100."]}